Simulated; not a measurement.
{"formula": "PbHf(AsO4)2", "space_group": "C2/m", "property": "Bader charges", "method": {"name": "r²SCAN, with Bader's analysis of the density", "program": "our DFT code", "known_error": "In our tests on over 100 crystals, our DFT code's and VASP's mean charges of an element differed by 0.01 e in the median, and by about 0.3 e at most, in perchlorates, where our DFT code's match a calculation with all the electrons."}, "notes": ["Sites are numbered by element in the order of the structure's list, and are given only where an element's atoms differ by 0.05 e or more.", "A Bader charge is not an oxidation state: in a salt it's usually smaller, and in an alloy it also counts how the atoms share the space.", "Our own script averages the atoms' charges, and gives any maximum of the density on a bond between two like atoms of a non-metal or metalloid to those atoms.", "The values leave out spin–orbit coupling.", "The remaining notes are on the crystal's structure and ground state.", "The gap in r²SCAN is typically 20 to 30% too narrow, by our tests.", "With spin–orbit coupling a gap in r²SCAN is usually too narrow, so it needn't be nearer the real one than the gap without."], "structure": {"cell": {"a": 8.506, "b": 5.596, "c": 7.599, "beta": 91.73}, "sites": [["Pb", "2a", 0, 0, 0], ["Hf", "2c", 0, 0, 0.5], ["As", "4i", 0.3637, 0, 0.7274], ["O", "4i", 0.2342, 0, 0.5564], ["O", "4i", 0.2933, 0, 0.9277], ["O", "8j", 0.0224, 0.2519, 0.2986]], "relaxed_in": "r²SCAN", "starting_structure": "a calculated one, made by putting other elements into a structure from the Materials Project or the Crystallography Open Database and relaxing it with the learned potential PET-OMat"}, "values": {"mean_charges_e": {"Pb": 1.56, "Hf": 2.81, "As": 2.86, "O": -1.26}, "charges_of_unlike_sites_e": {"O1": -1.26, "O2": -1.21, "O3": -1.29}, "mean_basin_volumes_Å3": {"Pb": 22.6, "Hf": 9.9, "As": 7.9, "O": 16.3}}, "ground_state": {"method": "r²SCAN", "program": "our DFT code", "energy_above_hull_meV_per_atom": 8, "magnetic_order": "none"}, "run_times": {"this_property": ["Our DFT code, r²SCAN single point with Bader charges (12 atoms, 240 k-points): 33 s on 4 vCPUs (Intel Xeon)."]}}